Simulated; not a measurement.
{"formula": "CuPt4S8", "space_group": "R-3m", "property": "relaxed structure and formation energy", "method": {"name": "r²SCAN", "program": "dft", "known_error": "On compounds other than oxides and halides in our tests, it missed measured formation enthalpies by 0.06 eV per atom and volumes by 1.6% on average. Its competing phases and elements may have used any of our builds. Put on one zero, their energies agreed within 0.13 meV per atom in nine of ten, but about one magnetic run in fifty ended in another state."}, "notes": ["A learned potential took the relaxation's first steps, and DFT finished it. No distortion of lower symmetry was looked for, except any that an order of spins or orbitals brings, so the crystal may be unstable against one.", "The values with spin–orbit coupling rest on a further run, with no atom moved. All the others leave it out.", "The hull is built from a list of measured and predicted phases of these elements, in the same method. Most of those were relaxed by a learned potential and then loosely by DFT, which in a few left the potential's cell as it was.", "In our tests the cohesive energies of 22 transition metals missed by 0.4 eV per atom on average, and a compound carries its elements' errors in proportion.", "The states at the Fermi level are averaged over about 0.1 eV.", "A label such as Pt1 counts that element's sites, in the structure's order.", "The formation energy is relative to fcc Cu, fcc Pt and orthorhombic S₈.", "Our list of phases has no other structure of this formula, so none was compared."], "structure": {"cell": {"a": 7.082, "c": 17.13}, "sites": [["Cu", "3a", 0, 0, 0], ["Pt", "3b", 0, 0, 0.5], ["Pt", "9d", 0.5, 0, 0.5], ["S", "6c", 0, 0, 0.2396], ["S", "18h", 0.1604, 0.8396, 0.0921]], "relaxed_in": "r²SCAN", "before_relaxation": {"source": "a calculated one from the Alexandria database", "space_group": "R-3m", "cell": {"a": 7.153, "c": 17.378}, "sites": [["Cu", "3a", 0, 0, 0], ["Pt", "3b", 0, 0, 0.5], ["Pt", "9d", 0.5, 0, 0.5], ["S", "6c", 0, 0, 0.2379], ["S", "18h", 0.1599, 0.8401, 0.0933]]}}, "values": {"formation_energy_eV_per_atom": -0.367, "energy_above_hull_meV_per_atom": 78, "cohesive_energy_eV_per_atom": 4.23, "band_gap_eV": 0.0, "states_at_fermi_level_per_eV_per_atom": 0.18, "unenhanced_sommerfeld_coefficient_mJ_per_K2_per_mol_of_atoms": 0.42, "density_g_per_cm3": 7.37, "volume_Å3_per_atom": 19.08, "magnetic_order": "none", "formation_energy_with_spin_orbit_eV_per_atom": -0.368, "band_gap_with_spin_orbit_eV": 0.0, "states_at_fermi_level_with_spin_orbit_per_eV_per_atom": 0.18, "dimensions_of_bonding": 3, "is_polar": false, "nearest_neighbours_Å": {"Pt–S": 2.38, "Cu–S": 2.52}, "neighbours": {"Cu": "6 S at 2.52 Å [CuS₆ octahedron, angles 85 to 95°]", "Pt1": "6 S at 2.48 Å [PtS₆ octahedron, angles 84 to 96°]", "Pt2": "6 S (4 at 2.38 and 2 at 2.40 Å) [PtS₆ octahedron, angles 84 to 96°]", "S1": "3 Pt at 2.40 Å", "S2": "3 Pt (2 at 2.38 and 1 at 2.48 Å) and 1 Cu at 2.52 Å"}, "shortest_distances_of_other_pairs_Å": {"Cu–Pt": 3.51, "Pt–Pt": 3.54}, "lowest_mixture_of_other_formulas": [{"formula": "CuPt2S4", "space_group": "P2/m", "share_of_atoms": 0.538, "formation_energy_eV_per_atom": -0.44, "structure_is_from": "the Materials Project"}, {"formula": "PtS2", "space_group": "P-3m1", "share_of_atoms": 0.462, "formation_energy_eV_per_atom": -0.45, "structure_is_from": "the Materials Project"}], "energy_above_that_mixture_meV_per_atom": 78}, "notes_on_the_results": {"notes": ["Through its 6 S, Cu shares edges with 6 Pt, and corners with 6 Pt. Through its 6 S, Pt1 shares edges with 6 Pt, and corners with 6 Cu. Through its 6 S, Pt2 shares edges with 2 Cu and 6 Pt.", "No lower state came from starting with parallel or opposed spins."]}, "run_times": {"relaxation_and_ground_state": ["The learned potential PET-MAD, first guess at the structure, which DFT may not use (13 atoms): 14 s on 4 vCPUs (AMD EPYC).", "r²SCAN single point, 7 runs (13 atoms): from 8 s (5×5×5 k-mesh, light settings) to 18 s (7×7×7 k-mesh) on 4 vCPUs (AMD EPYC), summing to 95 s.", "r²SCAN single point, 3 runs (26 atoms, 64 k-points, spin-polarised, light settings): 10 to 22 s each on 16 vCPUs (AMD EPYC), summing to 50 s.", "r²SCAN relaxation (13 atoms, 196 k-points, 6 steps): 9 s on 16 vCPUs (AMD EPYC).", "r²SCAN single point with band energies (13 atoms, 6×6×6 k-mesh, bands at 111 k-points): 11 s on 16 vCPUs (AMD EPYC).", "r²SCAN single point with density of states (13 atoms, 4×4×4 k-mesh, 8×8×8 k-mesh for the density of states): 20 s on 4 vCPUs (AMD EPYC).", "r²SCAN+SOC single point with density of states (13 atoms, 4×4×4 k-mesh, 8×8×8 k-mesh for the density of states): 19 s on 16 vCPUs (AMD EPYC).", "Together these used 32 vCPU-minutes."]}}